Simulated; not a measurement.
{"formula": "Ni2HfSnO6", "space_group": "R3", "property": "electric field gradients and quadrupole couplings", "method": {"name": "r²SCAN+U (U = 2.4 eV on Ni)", "program": "our DFT code", "known_error": "In our tests on 74 crystals, none a known magnet or with a U, 83 quadrupole couplings lay typically 10% from the measured ones, but small ones can be far off, and in four salts with nearly degenerate d orbitals Fe's Mössbauer splittings were mostly 1.6 to 3 times too large."}, "notes": ["The gradients are for atoms at rest. Vzz is the tensor's principal value of largest size. A coupling is the size of eQVzz/h, for the isotope's tabulated quadrupole moment Q (Stone, IAEA, INDC(NDS)-0833, 2021). A site's number counts its element's sites in the structure's order.", "Spin–orbit coupling is left out, which can move the gradients at and beside Hf and Sn. In our tests it moved some heavy elements' by next to nothing, and Bi's in Bi₂Se₃ by over half.", "The gradients are those of the magnetic state, whose order, uneven filling of the orbitals or slight distortion can give a site a gradient or an asymmetry that the structure's symmetry forbids. Where it makes a site's atoms differ, the largest is given. An NQR line leaves out the hyperfine field of that order, which would split it.", "The remaining notes are on the crystal's structure and ground state.", "In our tests on oxides of divalent Mn or Ni, the gap in r²SCAN with a U was mostly too narrow, by up to 1.8 eV.", "r²SCAN+U can choose the wrong magnetic order, or give one to a crystal that really has none."], "caution": "Some of these results are doubtful; see the notes after them.", "structure": {"cell": {"a": 5.216, "c": 14.177}, "sites": [["Ni", "3a", 0, 0, 0], ["Ni", "3a", 0, 0, 0.4973], ["Hf", "3a", 0, 0, 0.2036], ["Sn", "3a", 0, 0, 0.7012], ["O", "9b", 0.032, 0.6687, 0.2679], ["O", "9b", 0.0318, 0.3608, 0.7666]], "relaxed_in": "r²SCAN+U (U = 2.4 eV on Ni)", "starting_structure": "a calculated one from the Alexandria database"}, "values": {"sites": {"Ni1": {"Vzz_1e21_V_per_m2": 0.084, "asymmetry": 0.0, "isotope": "61Ni", "quadrupole_coupling_size_MHz": 0.33, "highest_NQR_line_MHz": 0.165}, "Ni2": {"Vzz_1e21_V_per_m2": -0.156, "asymmetry": 0.0, "isotope": "61Ni", "quadrupole_coupling_size_MHz": 0.609, "highest_NQR_line_MHz": 0.305}, "Hf": {"Vzz_1e21_V_per_m2": 7.18, "asymmetry": 0.0, "isotope": "177Hf", "quadrupole_coupling_size_MHz": 585, "highest_NQR_line_MHz": 125}, "Sn": {"Vzz_1e21_V_per_m2": 2.66, "asymmetry": 0.0}, "O1": {"Vzz_1e21_V_per_m2": -4.28, "asymmetry": 0.09, "Vzz_axis": "at 49° to its shortest bond (to Hf)", "isotope": "17O", "quadrupole_coupling_size_MHz": 2.65, "highest_NQR_line_MHz": 0.793}, "O2": {"Vzz_1e21_V_per_m2": -5.69, "asymmetry": 0.91, "Vzz_axis": "at 88° to its shortest bond (to Sn)", "isotope": "17O", "quadrupole_coupling_size_MHz": 3.52, "highest_NQR_line_MHz": 0.944}}}, "ground_state": {"method": "r²SCAN+U", "program": "our DFT code", "energy_above_hull_meV_per_atom": 44, "magnetic_order": "ferrimagnetic"}, "notes_on_the_results": {"notes": ["By Löwdin's projections, O1's p orbital along the axis of Vzz holds 1.77 electrons, and the two across it 1.67 each on average; O2's p orbital along the axis of Vzz holds 1.80 electrons, and the two across it 1.67 each on average. These counts move charge from anions to cations, so they compare only between sites with like neighbours, and to about 0.03 electron. In our tests an imbalance of under 0.2 electron followed the gradient poorly.", "The gradient at Ni1 and Ni2 is less sure than the known error says. In our repeats of gradients over 0.3 × 10²¹ V/m² that passed our other checks, our DFT code's and VASP's sizes differed by over a quarter at 17 of 48 sites of Ni and 12 of 44 of Ir, against 4% of all others.", "Where the asymmetry is near 1, Vzz's sign and axis say little.", "The remaining notes are on the crystal's structure and ground state.", "Its opposed Ni moments are equal, as in an antiferromagnet, and it counts as ferrimagnetic only because no symmetry relates their sites."]}, "run_times": {"this_property": ["Our DFT code, r²SCAN+U single point with electric field gradients (10 atoms, 7×7×7 k-mesh, spin-polarised): 62 s on 4 vCPUs (AMD EPYC).", "Our DFT code, r²SCAN+U single point (10 atoms, 7×7×7 k-mesh, spin-polarised): 76 s on 4 vCPUs (AMD EPYC).", "Together these used 9.2 vCPU-minutes."]}}